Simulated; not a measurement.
{"step": "SiH2Cl* → SiH2* + Cl*", "face": "tetragonal WSi₂(112)", "about": "Part of a network of reactions for the thermal atomic layer deposition of WSi2 on itself. The slab was cut from the crystal at rev-vdW-DF2's lattice (a = 3.226, c = 7.858 Å), and is 8.4 Å thick, with its lowest 57% of atoms held and Si outermost. In rev-vdW-DF2 it had the lowest surface energy of 19 endings of 9 low-index faces that aren't polar, each in its smallest cell, at chemical potentials midway between those of the film's equilibria with its two neighbouring solids. In rev-vdW-DF2's tests of this slab with Cl, CO and an adatom, a finer k-mesh than the energies' moved an energy of adsorption by up to 0.005 eV (0.3%), a wider cell (where the site was the same) by 0.04 eV (2.4%), and more held layers by 0.09 eV (5.5%), where the percentages are of those energies' mean size. Its outer atoms shift off their symmetric places, in patterns that lie within 0.02 eV a cell of one another. The film is taken to be this form of the crystal, though it may grow in another, or be amorphous.", "method": "Plane-wave PAW DFT in our DFT code. rev-vdW-DF2 made the structures and vibrations, from starts that learned potentials proposed, and r²SCAN+rVV10, optB88-vdW and RPBE are single points on those structures. optB88-vdW is close kin to rev-vdW-DF2, so their agreement shows little, and RPBE has no dispersion, so it binds large fragments too weakly. A star marks what is adsorbed. Each fragment is alone in its cell on a clean face, where a film that grows is crowded and rough. Energies are electronic, with no zero-point energy unless they say so. The slab is W24Si60, with its lowest 48 atoms held, in a cell of 1.24 nm² by 25 Å, with a dipole correction. Its k-mesh is 2×2 shifted for structures and 3×3 for energies, which are extrapolated from a Gaussian smearing of 0.2 eV. Each energy had a search for lower electronic states. rev-vdW-DF2's also tested for a magnet, and the other methods have spin only where it found one. Wavenumbers are with the slab held still, so by the reduced mass the stretch of a bond to one of its atoms is too low, by up to about half where that atom is much the lighter. Reactants and products are each at their lowest found, and apart, from runs that aren't among those timed here. Atoms count as bonded within 1.22 times the sum of their covalent radii plus 0.1 Å, and hollows of different stacking aren't told apart.", "search": "The learned potential PET-MAD began 18 scans and 40 guesses with the bonds half made, and refined the lowest, which it also tried at 24 other places. Another learned potential climbed from 32 copies of the lowest tops. DFT tried 4 of the lowest paths, and a lower one may exist. Moves between sites and conformers are taken to be faster than the step. One calculator jumped between all these structures, which is the likely cause of any warning on its trajectory's energy.", "known_errors": ["Against 15 barriers of small molecules on Ru, Rh, Ir and NiAl, derived from measurements (three are those of functionals that match molecular beams, one of them RPBE), the mean absolute error was 0.41 eV (46% of the mean size) in rev-vdW-DF2, 0.50 (55%) in r²SCAN+rVV10, 0.35 (39%) in optB88-vdW and 0.16 (18%) in RPBE. On average rev-vdW-DF2 put the 7 from the gas 0.56 eV (77%) too low, the 5 splittings on the surface 0.29 eV (31%) too low and the 3 recombinations 0.28 eV (22%) too high. In rev-vdW-DF2, 29 differences between them of over 0.2 eV (0.87 on average) were 58% off, and 86% had the right sign. So rev-vdW-DF2 missed our pass mark (0.2 eV and 25%, with differences under 50% off and 85% right in sign). RPBE met it. Trends between faces are barely tested. No measured case had a halogen, a precursor or a large ligand, or was on Mo or a silicide.", "A random 162 steps were searched again on PET-MAD alone, about three times as hard and from another seed. In rev-vdW-DF2 its top was over 0.1 eV lower (about 14% of a typical barrier) in 24, and that much higher in 11. Only 10 of the lower ones were converged saddles that lead to the products, and those were at most 0.5 eV lower.", "As a test of the program alone, VASP made r²SCAN+rVV10 single points on the same structures for 1099 steps of smaller fragments without spin. Its barriers differed from our DFT code's by a mean 0.004 eV (0.6% of their mean size), and by at most 0.03."], "outcome": "The top is a saddle that was converged on DFT's forces, with a negative curvature along its mode. DFT relaxations from its two sides gave the structures before and after it. Those could stop at 0.05 eV/Å, so either may be a shelf and no true minimum.", "top_above_the_reactants_eV": {"r²SCAN+rVV10": 0.58, "optB88-vdW": 0.57, "RPBE": 0.64}, "reaction_energy_eV": {"r²SCAN+rVV10": -0.63, "optB88-vdW": -0.44, "RPBE": -0.38, "signs": "agree"}, "rates": {"about": "By transition-state theory, at kT/h over the highest in free energy of the top and the two sides, with no tunnelling, diffusion or count of equivalent paths. Where two fragments meet, a constant is per site, and is to be multiplied by both coverages. The adsorbate's atoms vibrate harmonically on a rigid slab, with imaginary modes and those under 50 cm⁻¹ raised to that, which understates the entropy of what is loosely bound.", "°C": [200, 300, 400], "forward": {"rev-vdW-DF2_zero_point_change_to_the_top_eV": -0.02, "rev-vdW-DF2_prefactor_over_the_top_at_300_°C_per_s": "1.1e+12", "log10_rate_constant_per_s": {"rev-vdW-DF2": [6.7, 7.7, 8.3], "r²SCAN+rVV10": [6.1, 7.1, 7.9], "optB88-vdW": [6.2, 7.2, 8.0], "RPBE": [5.5, 6.7, 7.5], "range": [1.2, 1.0, 0.8], "range_without_RPBE": [0.6, 0.6, 0.4]}}, "backward": {"rev-vdW-DF2_zero_point_change_to_the_top_eV": 0.0, "rev-vdW-DF2_prefactor_over_the_top_at_300_°C_per_s": "3.3e+12", "log10_rate_constant_per_s": {"rev-vdW-DF2": [1.5, 3.4, 4.8], "r²SCAN+rVV10": [-0.4, 1.9, 3.5], "optB88-vdW": [1.8, 3.7, 5.0], "RPBE": [1.7, 3.6, 4.9], "range": [2.2, 1.8, 1.5], "range_without_RPBE": [2.2, 1.8, 1.5]}}}, "in_rev-vdW-DF2": {"apart": {"SiH2Cl*": "Si to 1 Si", "Cl*": "Cl to 1 Si", "SiH2*": "Si to 1 Si and 1 W"}, "along_the_path": {"before": {"eV_against_the_top_on_the_structures_mesh": -0.56, "parting_Si1–Cl4_Å": 2.09, "bonded": "Si to 1 Si"}, "top": {"eV_against_the_top_on_the_structures_mesh": 0.0, "parting_Si1–Cl4_Å": 2.36, "bonded": "Si to 2 Si; Cl to 1 Si"}, "after": {"eV_against_the_top_on_the_structures_mesh": -0.79, "parting_Si1–Cl4_Å": 3.6, "bonded": "Si to 2 Si; Cl to 1 Si"}}, "at_the_top": {"bonds_to_the_slab_Å": {"Si1–Si(s)": [2.35, 2.88], "Cl4–Si(s)": [2.4]}, "own_bonds_Å": {"Si1–H2": 1.5, "Si1–H3": 1.5, "Si1–Cl4": 2.36}, "bader_charge_e": -0.32, "bader_charges_e": {"Si1": 1.61, "H2": -0.63, "H3": -0.63, "Cl4": -0.68}, "work_function_eV": {"clean": 4.63, "with_it": 4.54}, "largest_move_of_a_slab_atom_Å": 0.2, "wavenumbers_cm-1": "76i 69 79 152 219 267 398 636 736 860 2101 2140", "structure_Å": "Si1 0.00 0.00 2.07; H2 -1.03 -0.95 2.60; H3 0.58 0.82 3.18; Cl4 1.84 -1.47 2.26; Si(s) -0.26 -1.21 -0.52; Si(s) -0.74 1.16 0.16; Si(s) 2.40 -2.00 -0.02"}}, "run_times": ["a search for a fragment's poses with the learned potential PET-MAD (88 atoms): 281 s on 16 vCPUs (AMD EPYC).", "a search for a step's saddles with the learned potential PET-MAD (88 atoms): 1,387 s on 16 vCPUs (AMD EPYC).", "rev-vdW-DF2 search for a saddle and its ends in our DFT code, with the learned potential PET-MAD choosing the steps, 2 runs (88 atoms): 547 to 1,007 s each on 16 vCPUs (AMD EPYC).", "rev-vdW-DF2 relaxation of a slab in our DFT code (84 atoms): 26 s on 16 vCPUs (AMD EPYC).", "rev-vdW-DF2 single point on a slab in our DFT code, with a search for lower electronic states, 3 runs (84 to 88 atoms): 16 to 220 s each on 16 vCPUs (AMD EPYC).", "r²SCAN+rVV10 single point on a slab in our DFT code, with a search for lower electronic states, 2 runs (84 to 88 atoms): 82 to 128 s each on 16 vCPUs (AMD EPYC).", "optB88-vdW single point on a slab in our DFT code, with a search for lower electronic states, 2 runs (84 to 88 atoms): 29 to 48 s each on 16 vCPUs (AMD EPYC).", "RPBE single point on a slab in our DFT code, with a search for lower electronic states, 2 runs (84 to 88 atoms): 19 to 34 s each on 16 vCPUs (AMD EPYC).", "searches for saddles and their ends with a learned potential, and not DFT (88 atoms): 19 s on one shared H100.", "rev-vdW-DF2 force constants of an adsorbate by finite differences in our DFT code (88 atoms): 357 s on 16 vCPUs (AMD EPYC)."]}